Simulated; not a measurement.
{"formula": "CsCoCl3", "space_group": "P6_3/mmc", "property": "band gap", "method": {"name": "HSE06, without phonons or spin–orbit coupling", "program": "dft", "known_error": "In our tests on 44 magnetic insulators of 3d metals, HSE06 missed the measured gap, mostly an edge of absorption, by 0.7 eV on average, and was usually too wide."}, "notes": ["Whether the gap is direct is judged in the zone of the magnetic cell, which is twice as large as the crystal's primitive cell and folds its bands.", "Excitations within a partly filled d shell can absorb light far below this gap.", "The remaining notes are on the crystal's structure and ground state.", "r²SCAN+U+rVV10 can choose the wrong magnetic order, or give one to a crystal that really has none."], "values": {"band_gap_eV": 4.35, "gap_type": "indirect, but nearly direct", "least_direct_gap_eV": 4.37, "sizes_of_the_largest_moments_within_atomic_spheres_μB": {"Co": 2.68}}, "measured": ["Measured: ordered moment 3.11 μB (single crystal, for Co, neutron diffraction).", "Measured: ordered moment 3.11 μB (for Co, extrapolated to 0 K, by neutron diffraction, on a single crystal)."], "structure": {"cell": {"a": 7.157, "c": 5.947}, "sites": [["Cs", "2c", "1/3", "2/3", 0.25], ["Co", "2a", 0, 0, 0], ["Cl", "6h", 0.8424, 0.6848, 0.25]], "relaxed_in": "r²SCAN+U+rVV10 (U = 2.3 eV on Co)", "starting_structure": "a measured one from the Crystallography Open Database"}, "ground_state": {"method": "r²SCAN+U+rVV10", "program": "dft", "energy_above_hull_meV_per_atom": 0, "band_gap_eV": 3.01, "magnetic_order": "antiferromagnetic"}, "run_times": {"this_property": ["HSE06 single point with band energies (20 atoms, 18 k-points, bands at 7 k-points, spin-polarised): 1.7 min on 16 vCPUs (AMD EPYC)."]}}